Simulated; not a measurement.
{"formula": "LaGa4", "space_group": "I4/mmm", "property": "plasma frequency and Fermi velocity", "method": {"name": "r²SCAN", "program": "The DFT code and BoltzTraP2 26.3.1", "known_error": "In our tests on 28 metals, its plasma frequencies missed the measured ones by 13% in the median and were mostly too high, most of all in the magnets Fe and FeSn, at 1.7 and 2.6 times the measured."}, "notes": ["BoltzTraP2 interpolated the bands from 444 irreducible k-points. The sums over the Fermi surface are at 300 K, without spin–orbit coupling. The plasma frequency is Drude's, unscreened. All electrons are taken to have one mean free path λ, which isn't calculated. Correlations that make electrons heavier are left out."], "structure": {"cell": {"a": 4.518, "c": 10.027}, "sites": [["La", "2a", 0, 0, 0], ["Ga", "4d", 0, 0.5, 0.25], ["Ga", "4e", 0, 0, 0.3768]], "relaxed_in": "r²SCAN", "starting_structure": "a calculated one from the Alexandria database"}, "values": {"plasma_frequency_eV": 5.12, "rms_fermi_velocity_1e5_m_per_s": 8.31, "resistivity_times_mean_free_path_1e-16_ohm_m2": 17.0, "lowest_plasma_frequency_eV": 2.93, "highest_plasma_frequency_eV": 5.92, "resistivity_times_mean_free_path_along_best_axis_1e-16_ohm_m2": 13.2, "resistivity_times_mean_free_path_along_worst_axis_1e-16_ohm_m2": 40.0}, "ground_state": {"method": "r²SCAN", "program": "dft", "energy_above_hull_meV_per_atom": 1, "magnetic_order": "none"}, "notes_on_the_results": {"notes": ["The plasma frequency is 5.92 eV in the ab plane and 2.93 along c, with a root mean square of 5.12. On their own k-mesh, these sums have 0.30 states per eV and atom at the Fermi level.", "The resistivity times λ is 13.2 × 10⁻¹⁶ Ω m² in the ab plane and 40.0 along c, with a harmonic mean of 17.0."]}, "run_times": {"this_property": ["r²SCAN single point with band energies, 4 runs (5 atoms, 432 k-points): from 13 s (bands at 320 k-points) to 20 s (bands at 180 k-points) on 4 vCPUs (AMD EPYC), summing to 62 s.", "r²SCAN single point with band energies (5 atoms, 432 k-points, bands at 444 k-points): 9 s on 16 vCPUs (AMD EPYC).", "BoltzTraP2, band interpolation and Boltzmann transport, 3 runs (5 atoms, 5 bands): from 11 s (444 irreducible k-points) to 15 s (180 irreducible k-points) on 4 vCPUs (AMD EPYC), summing to 38 s.", "Together these used 9.1 vCPU-minutes."]}}